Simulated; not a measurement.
{"formula": "C4H6S4", "space_group": "P2_1/c", "property": "spin–orbit splittings at the band edges", "method": {"name": "r²SCAN with spin–orbit coupling", "program": "dft", "known_error": "In our tests on 11 semiconductors with no atom heavier than tellurium, r²SCAN's split-off energies were typically 5% under the measured ones (in Carrier and Wei, arXiv:cond-mat/0403409), while its gaps are usually too narrow, and its spin splittings have had only one test against measurement (Sakano et al., arXiv:1205.3005)."}, "notes": ["The bands, and so the gap, were made self-consistent with spin–orbit coupling, with no atom moved.", "The crystal has an inversion, which with time reversal keeps every level twofold, so no band's spins are split.", "Coordinates of k are in the reciprocal axes of the conventional cell."], "caution": "The crystal's structure or ground state is in some doubt; see the notes after the results.", "structure": {"cell": {"a": 3.839, "b": 11.482, "c": 8.026, "beta": 98.48}, "sites": [["C", "4e", 0.0463, 0.1251, 0.1472], ["C", "4e", 0.419, 0.0061, 0.4096], ["H", "4e", 0.0979, 0.7058, 0.386], ["H", "4e", 0.1273, 0.5498, 0.3741], ["H", "4e", 0.2611, 0.1167, 0.073], ["S", "4e", 0.212, 0.1383, 0.3668], ["S", "4e", 0.4402, 0.5988, 0.7712]], "relaxed_in": "r²SCAN+rVV10", "starting_structure": "a measured one from the Crystallography Open Database"}, "values": {"r²SCAN_gap_without_the_coupling_eV": 1.07, "r²SCAN_gap_with_the_coupling_eV": 1.06, "valence_top_at": "near k = (0.04, 0, 0.43)", "conduction_bottom_at": "zone-boundary point k = (0.5, 0, 0)", "valence_spin_splitting_meV": 0, "valence_spin_splitting_coefficient_α_eV_Å": 0, "conduction_spin_splitting_meV": 0, "conduction_spin_splitting_coefficient_α_eV_Å": 0}, "ground_state": {"method": "r²SCAN+rVV10", "program": "dft", "energy_above_hull_meV_per_atom": 152, "magnetic_order": "none"}, "notes_on_the_results": {"notes": ["Without the coupling, neither edge is a threefold level that lies clear of the other bands, so no split-off energy is given.", "The remaining notes are on the crystal's structure and ground state.", "Its volume ends 7% smaller than in the measured structure from which it began. The calculation leaves out thermal and zero-point expansion.", "In our tests on crystals of molecules, so narrow a gap in r²SCAN+rVV10 was typically 25 to 40% narrower than HSE06's, which may itself be too narrow."]}, "run_times": {"this_property": ["r²SCAN single point (28 atoms, 24 k-points): 10 s on 4 vCPUs (Intel Xeon).", "r²SCAN single point (28 atoms, 120 k-points): 10 s on 16 vCPUs (AMD EPYC).", "r²SCAN single point with band energies, 4 runs (28 atoms, 24 k-points): from 6 s (bands at 17 k-points) to 12 s (bands at 99 k-points) on 16 vCPUs (AMD EPYC), summing to 33 s.", "r²SCAN+SOC single point with band energies (28 atoms, 24 k-points, with a search for the band edges over many further k-points): 14 s on 16 vCPUs (AMD EPYC).", "Together these used 16 vCPU-minutes."]}}